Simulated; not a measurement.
{"formula": "TlGdCu2F8", "space_group": "I422", "property": "relaxed structure and formation energy", "method": {"name": "r²SCAN+U (U = 3 eV on Cu)", "program": "our DFT code", "known_error": "On oxides, oxysalts and halides of mono- and divalent Cu in our tests, each left out of the fit of its elements' energies, it missed measured formation enthalpies by 0.02 eV per atom on average. Its competing phases and elements may have used any of our builds. Put on one zero, their energies agreed within 0.13 meV per atom in nine of ten, but about one magnetic run in fifty ended in another state."}, "notes": ["A learned potential took the relaxation's first steps, and DFT finished it. No distortion of lower symmetry was looked for, except any that an order of spins or orbitals brings, so the crystal may be unstable against one.", "The values with spin–orbit coupling rest on a further run, with no atom moved and the spins started along c. All the others leave it out. In our tests on six compounds, our DFT code and VASP differed by 0.01 eV per atom on average in the coupling's effect on the formation energy.", "The hull is built from a list of measured and predicted phases of these elements, in the same method. Most of those were relaxed by a learned potential and then loosely by DFT, which in a few left the potential's cell as it was.", "The energies of the metals with a U, and of O₂, F₂ and Cl₂, each have a shift that is fitted to measured formation enthalpies.", "Through its 8 F, Tl shares edges with 4 Gd, and corners with 8 Cu. Through its 8 F, Gd shares edges with 4 Tl, and corners with 8 Cu. Through its 4 F, Cu shares corners with 4 Tl and 4 Gd.", "Our list of phases has no other structure of this formula, so none was compared.", "In our tests on five chlorides and bromides, the gap in r²SCAN with a U was up to 1.5 eV too narrow. We have tested no fluoride, whose gap may be several eV too narrow.", "r²SCAN+U can choose the wrong magnetic order, or give one to a crystal that really has none.", "Where Cu is beyond divalent, the gap and the moments can be false: r²SCAN with a U gave both to LaCuO₃, whose films are paramagnetic metals (Wang et al., arXiv:2504.07369, 2025)."], "caution": "Some of these results are doubtful; see the notes after them.", "values": {"formation_energy_eV_per_atom": -2.713, "energy_above_hull_meV_per_atom": 40, "band_gap_eV": 2.35, "gap_is_direct": false, "least_direct_gap_eV": 2.38, "density_g_per_cm3": 6.04, "volume_Å3_per_atom": 14.69, "magnetic_order": "ferromagnetic", "kind_of_order_is_decided_in_this_method": false, "net_moment_μB_per_formula_unit": 9.0, "formation_energy_with_spin_orbit_eV_per_atom": -2.696, "band_gap_with_spin_orbit_eV": 2.34, "dimensions_of_bonding": 3, "is_polar": false, "nearest_neighbours_Å": {"Cu–F": 1.89, "Gd–F": 2.32, "Tl–F": 2.76}, "neighbours": {"Tl": "8 F at 2.76 Å", "Gd": "8 F at 2.32 Å [GdF₈ square antiprism]", "Cu": "4 F at 1.89 Å [CuF₄, with angles of 89, 94 and 163°]", "F": "1 Cu at 1.89 Å, 1 Gd at 2.32 Å and 1 Tl at 2.76 Å"}, "shortest_distances_of_other_pairs_Å": {"Tl–Cu": 3.9, "Gd–Cu": 3.9}, "lowest_mixture_of_other_formulas": [{"formula": "TlCuF3", "space_group": "I4/mcm", "share_of_atoms": 0.417, "formation_energy_eV_per_atom": -1.937, "structure_is_from": "our own calculations"}, {"formula": "GdF3", "space_group": "Pnma", "share_of_atoms": 0.333, "formation_energy_eV_per_atom": -4.427, "structure_is_by_analogy": true}, {"formula": "CuF2", "space_group": "P2_1/c", "share_of_atoms": 0.25, "formation_energy_eV_per_atom": -1.878, "structure_is_from": "the Materials Project"}], "energy_above_that_mixture_meV_per_atom": 40}, "structure": {"cell": {"a": 5.848, "c": 10.307}, "sites": [["Tl", "2a", 0, 0, 0], ["Gd", "2b", 0, 0, 0.5], ["Cu", "4d", 0, 0.5, 0.25], ["F", "16k", 0.1307, 0.3033, 0.6247]], "relaxed_in": "r²SCAN+U (U = 3 eV on Cu)", "before_relaxation": {"source": "a calculated one, made by putting other elements into a structure from the Materials Project or the Crystallography Open Database and relaxing it with the learned potential PET-OMat", "space_group": "I422", "cell": {"a": 5.932, "c": 10.385}, "sites": [["Tl", "2a", 0, 0, 0], ["Gd", "2b", 0, 0, 0.5], ["Cu", "4d", 0, 0.5, 0.25], ["F", "16k", 0.1299, 0.3036, 0.6241]]}}, "notes_on_the_results": {"notes": ["The formation energy is relative to hcp Tl, ferromagnetic hcp Gd, Cu's fitted energy and F₂'s fitted energy.", "The magnetic order is undecided, since the lowest states are too close to rank with confidence.", "The gap depends on the order: in r²SCAN+U and on the same k-points, another state, with opposed spins and no net moment, has a gap that is 0.07 eV wider.", "Occupations of the d shells' natural orbitals, out of 1 for each spin, with U = 3 eV on Cu: Cu, majority 1.00 × 2, 0.99 × 2, 0.98 and minority 1.00 × 2, 0.99, 0.98, 0.23.", "The electrons with a U may settle in several states, and this is the lowest that a search found in this cell.", "The band gap runs from the top of the valence bands at the zone-boundary point k = (0.5, 0.5, 0.5) in the majority spin to the bottom of the conduction bands at the zone-boundary point k = (0.5, 0.5, 0) in the other. The least direct gap within one spin lies at the zone-boundary point k = (0.5, 0.5, 0). Here k is in the reciprocal axes of the conventional cell."]}, "run_times": {"relaxation_and_ground_state": ["Our DFT code, r²SCAN+U single point, 12 runs (spin-polarised): from 16 s (12 atoms, 32 k-points, light settings) to 34 s (24 atoms, 16 k-points, light settings) on 4 vCPUs (Intel Xeon), summing to 4.7 min.", "Our DFT code, r²SCAN+U single point, 2 runs (24 atoms, 32 k-points, spin-polarised, light settings): 11 to 28 s each on 16 vCPUs (Intel Xeon).", "Our DFT code, r²SCAN+U search for the lowest filling of the orbitals, 2 runs (12 atoms, 16 k-points, spin-polarised, light settings): 24 to 28 s each on 4 vCPUs (Intel Xeon).", "Our DFT code, r²SCAN+U relaxation (12 atoms, 75 k-points, spin-polarised, 6 steps): 52 s on 4 vCPUs (Intel Xeon).", "Our DFT code, r²SCAN+U relaxation, 4 runs (spin-polarised, 2 steps): from 10 s (12 atoms, 256 k-points) to 93 s (24 atoms, 128 k-points) on 16 vCPUs, summing to 2.2 min.", "Our DFT code, r²SCAN+U single point with band energies (12 atoms, 256 k-points, bands at 38 k-points, spin-polarised): 27 s on 16 vCPUs (Intel Xeon).", "Our DFT code, r²SCAN+U single point with band energies, 2 runs (12 atoms, spin-polarised): 26 s (32 k-points, bands at 14 k-points) and 93 s (256 k-points, bands at 18 k-points) on 4 vCPUs (Intel Xeon).", "Our DFT code, r²SCAN+U+SOC single point with band energies (12 atoms, 32 k-points, bands at 14 k-points): 20 s on 16 vCPUs (Intel Xeon).", "Together these used 92 vCPU-minutes."]}}